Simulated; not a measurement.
{"formula": "CsCoSbCl6", "space_group": "P312", "property": "magnetic ground state among collinear orders", "method": {"name": "r²SCAN+U+rVV10 (U = 2.3 eV on Co)", "program": "dft", "known_error": "On oxides and halides with a U in our tests, it told rightly whether a magnet has a net moment or is an antiferromagnet in 158 of 184, missed measured ordered moments by 0.3 μB on average, and gave an order to 10 of 11 that really have none. Its competing phases and elements may have used any of our builds. Put on one zero, their energies agreed within 0.13 meV per atom in nine of ten, but about one magnetic run in fifty ended in another state."}, "notes": ["The moments are spins alone, and a site's is that within a sphere whose radius is about 0.4 of its atom's shortest bond.", "The values with spin–orbit coupling rest on a further run, with no atom moved and the spins started along c. All the others leave it out.", "In our tests on five chlorides and bromides, the gap in r²SCAN with a U was up to 1.5 eV too narrow."], "caution": "Some of these results are doubtful; see the notes after them.", "structure": {"cell": {"a": 6.618, "c": 7.747}, "sites": [["Cs", "1a", 0, 0, 0], ["Co", "1d", "1/3", "2/3", 0.5], ["Sb", "1f", "2/3", "1/3", 0.5], ["Cl", "6l", 0.0229, 0.3743, 0.6858]], "relaxed_in": "r²SCAN+U+rVV10 (U = 2.3 eV on Co)", "starting_structure": "a calculated one from the Alexandria database"}, "values": {"magnetic_order": "ferromagnetic", "kind_of_order_is_decided_in_this_method": false, "net_moment_μB_per_formula_unit": 3.0, "magnetisation_T": 0.12, "site_moments_μB": {"Co": 2.68, "Cl": 0.03}, "with_spin_orbit": {"sizes_of_spin_moments_μB": {"Co": 2.68}, "net_spin_moment_μB_per_formula_unit": 3.0}, "without_it_on_the_same_k_points": {"sizes_of_spin_moments_μB": {"Co": 2.68}, "net_spin_moment_μB_per_formula_unit": 3.0}}, "ground_state": {"method": "r²SCAN+U+rVV10", "program": "dft", "energy_above_hull_meV_per_atom": 72}, "notes_on_the_results": {"notes": ["The lowest orders that were compared lie within 1 meV per magnetic atom of each other, so in this method the crystal would order only below about 10 K, if at all, unless other pairs of spins couple more strongly.", "The magnetic order is undecided, since the lowest states are too close to rank with confidence. One of them has opposed spins and no net moment, and the values are for another.", "This is the lowest state found from five collinear starts. With the full k-points, and relaxed only where that promised a gain, the best other state, in which the share of Co–Co pairs that are opposed is none at 6.62 Å and all at 7.75 Å, lies within 0.1 meV per Co of it.", "The electrons with a U may settle in several states, and this is the lowest that a search found in this cell."]}}